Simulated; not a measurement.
{"formula": "Cs2CaHgSb2", "space_group": "Ibam", "property": "Mössbauer parameters", "of": {"nucleus": "121Sb"}, "method": {"name": "r²SCAN+rVV10", "program": "dft", "known_error": "In our tests its isomer shifts missed 16 measured ones by 0.5 mm/s on average, and its quadrupole couplings missed 83 measured ones of various elements, three of them Sb's, by 10% in the median."}, "notes": ["The parameters are for atoms at rest. Velocities are for the γ ray of 37.13 keV. The coupling is eQVzz, for the ground level's tabulated quadrupole moment Q of −543 mb (Stone, IAEA, INDC(NDS)-0833, 2021).", "The isomer shift is against InSb, from the density at the nucleus by a straight line that is fitted to the measured shifts of 16 sites. In our tests that line put InSb itself at +0.47 mm/s, and not at zero. How well it ranks similar crystals hasn't been tested.", "Spin–orbit coupling is left out, which can move the gradients at and beside Hg and Sb. In our tests it moved some heavy elements' by next to nothing, and Bi's in Bi₂Se₃ by over half.", "The remaining notes are on the crystal's structure and ground state.", "Without spin–orbit coupling, a narrow gap in r²SCAN+rVV10 of a compound of Sb, Te, Hg or Tl can be too wide as well as too narrow.", "With spin–orbit coupling a gap in r²SCAN+rVV10 is usually too narrow, so it needn't be nearer the real one than the gap without."], "values": {"sites": {"Sb": {"isomer_shift_mm_per_s": 0.55, "quadrupole_coupling_mm_per_s": 10.67, "Vzz_1e21_V_per_m2": -24.3, "asymmetry": 0.37, "Vzz_axis": "at 89° to its shortest bond (to Hg)"}}}, "structure": {"cell": {"a": 7.201, "b": 17.469, "c": 7.432}, "sites": [["Cs", "8j", 0.2366, 0.3236, 0], ["Ca", "4a", 0, 0, 0.25], ["Hg", "4b", 0.5, 0, 0.25], ["Sb", "8j", 0.2365, 0.5939, 0]], "relaxed_in": "r²SCAN+rVV10", "starting_structure": "a calculated one from the Alexandria database"}, "ground_state": {"method": "r²SCAN+rVV10", "program": "dft", "energy_above_hull_meV_per_atom": 35, "magnetic_order": "none"}, "notes_on_the_results": {"notes": ["By Löwdin's projections, Sb's valence shell holds 1.65 s and 4.10 p electrons, of which the p orbital along the axis of Vzz holds 1.46 electrons, and the two across it 1.32 each on average. These counts move charge from anions to cations, so they compare only between sites with like neighbours, and to about 0.03 electron. In our tests an imbalance of under 0.2 electron followed the gradient poorly. In a few test crystals an s electron was worth about −19 mm/s of shift, and a p electron +1."]}, "run_times": {"this_property": ["r²SCAN+rVV10 single point with electric field gradients (12 atoms, 75 k-points): 41 s on 4 vCPUs (Intel Xeon).", "r²SCAN+rVV10 single point (12 atoms, 75 k-points): 61 s on 4 vCPUs (Intel Xeon).", "Together these used 6.8 vCPU-minutes."]}}